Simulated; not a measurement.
{"formula": "BaSrSeS", "space_group": "R3m", "property": "surface energy and band edges", "of": {"face": "(1 0 -1 1)", "terminations": ["half a plane of Ba, with S at 0.95 Å beneath it as cut", "half a plane of Ba, with Se at 0.92 Å beneath it as cut"]}, "method": {"name": "r²SCAN+rVV10 on a slab, with HSE06 for the band edges that are marked so", "program": "dft", "known_error": "In our tests on ten faces, ionisation energies were on average 0.4 eV off in HSE06 and 0.8 in r²SCAN, and up to 1.1 and 1.7 too low (MgO), and seven faces' affinities 0.3 and 0.4 eV off on average, and up to 0.9 and 1.2; the surface energy is untested."}, "notes": ["The band edges are the crystal's own, and leave out the face's states in the gap, which either side may hold.", "The cut leaves half of one plane on each side, and a face that ends in a whole plane can have very different values.", "The cut breaks 4.5 Ba–S (3.18 Å), 4.5 Ba–Se (3.26 Å), 3.0 Sr–S (3.07 Å) and 3.0 Sr–Se (3.13 Å) bonds per nm², for the two new faces together.", "The slab's two sides differ, so its energy and stress are their means, and any pair of numbers is in the order of the terminations.", "The slab is bare and stoichiometric. A learned potential (PET-OMat) chose its cut and starting positions, from which r²SCAN+rVV10 relaxed it, with its middle held. A reconstruction may have been missed.", "The remaining notes are on the crystal's structure and ground state.", "The gap in r²SCAN+rVV10 is typically 20 to 30% too narrow, by our tests."], "structure": {"cell": {"a": 4.46, "c": 21.925}, "sites": [["Ba", "3a", 0, 0, 0], ["Sr", "3a", 0, 0, 0.4946], ["Se", "3a", 0, 0, 0.2424], ["S", "3a", 0, 0, 0.7516]], "relaxed_in": "r²SCAN+rVV10", "starting_structure": "a calculated one from the Alexandria database", "slab": {"atoms": 48, "thickness_A": 22.8, "surface_cell": {"a": 7.75, "b": 8.92, "gamma": 73.3}}}, "values": {"mean_surface_energy_J_per_m2": 0.81, "ionisation_energy_eV": [3.73, 4.1], "electron_affinity_eV": [1.29, 1.65], "ionisation_energy_hse06_eV": [4.02, 4.38], "electron_affinity_hse06_eV": [1.04, 1.4], "filled_surface_states_above_valence_top_eV": 0.15, "mean_tensile_surface_stress_averaged_over_directions_N_per_m": 0.2, "outer_atoms_move_out_from_slab_middle_A": [{"Ba": -0.1}, {"Ba": -0.07}]}, "ground_state": {"method": "r²SCAN+rVV10", "program": "dft", "energy_above_hull_meV_per_atom": 29, "magnetic_order": "none"}, "notes_on_the_results": {"notes": ["Another cut of this face gives 0.85 J/m², as the mean of its two sides."]}, "run_times": {"this_property": ["The learned potential PET-OMat, first guess at the structure, which DFT may not use (4 atoms): 9 s on 4 vCPUs (Intel Xeon).", "The learned potential PET-OMat, screening and relaxations of candidate slabs, 3 runs (at most 128 atoms): from 26 s (1 face) to 99 s (13 faces) on 16 vCPUs, summing to 2.6 min.", "r²SCAN+rVV10 single point, 15 runs (cell with vacuum): from 12 s (28 atoms, 15 k-points) to 68 s (48 atoms, 9 k-points) on 16 vCPUs, summing to 9.2 min.", "r²SCAN+rVV10 single point, 4 runs: from 12 s (4 atoms, 108 k-points) to 31 s (20 atoms, 6 k-points, cell with vacuum) on 4 vCPUs (Intel Xeon), summing to 75 s.", "r²SCAN+rVV10 relaxation in a fixed cell, 8 runs (cell with vacuum): from 25 s to 86 s (both of those: 48 atoms, 6 k-points, 5 steps) on 16 vCPUs, summing to 6.8 min.", "r²SCAN+rVV10 single point with band energies, 4 runs (cell with vacuum): from 88 s (28 atoms, 15 k-points, bands at 26 k-points) to 3.3 min (48 atoms, 9 k-points, bands at 20 k-points) on 16 vCPUs (Intel Xeon), summing to 9.3 min.", "r²SCAN+rVV10 single point with band energies, 2 runs (4 atoms, bands at 1 k-point): 7 s (64 k-points) and 8 s (108 k-points) on 4 vCPUs (Intel Xeon).", "HSE06 single point, 5 runs: from 13 s (4 atoms, 108 k-points) to 2.4 min (32 atoms, 4 k-points, cell with vacuum) on 16 vCPUs (Intel Xeon), summing to 7.9 min.", "Together these used 9.6 vCPU-hours.", "These runs were for 4 cuts of its faces together."]}}